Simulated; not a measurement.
{"formula": "Eu2(SO4)3", "space_group": "R-3c", "property": "magnetic ground state among collinear orders", "method": {"name": "r²SCAN", "program": "dft", "known_error": "On compounds whose moments are Eu's in our tests, it told rightly whether a magnet has a net moment or is an antiferromagnet in 40 of 65, gave a net moment to 25 of the 51 antiferromagnets, and gave moments to all 6 that have no magnetic order. Its competing phases and elements may have used any of our builds. Put on one zero, their energies agreed within 0.13 meV per atom in nine of ten, but about one magnetic run in fifty ended in another state."}, "notes": ["The moments are spins alone, and a site's is that within a sphere whose radius is about 0.4 of its atom's shortest bond.", "r²SCAN puts Eu's filled 4f levels too high, which narrows the gap of a compound of divalent Eu or closes it, and its volume can be 5% too small. It also binds trivalent Eu too weakly, by about 0.6 eV for each Eu atom beyond its usual error, in our test against measurement.", "Beside the open 4f shell of trivalent Ce, Eu or Yb, the gap in r²SCAN usually opens at the 4f levels, and was 4 to 8 times too narrow in our tests on five oxides."], "caution": "Some of these results are doubtful; see the notes after them.", "values": {"magnetic_order": "ferromagnetic", "kind_of_order_is_decided_in_this_method": true, "net_moment_μB_per_formula_unit": 12.0, "magnetisation_T": 0.45, "site_moments_μB": {"Eu": 5.94}, "list_of_orders": [{"order": "parallel spins", "energy_meV_per_magnetic_atom": 0}, {"order": "spins opposed in all of the Eu–Eu pairs at 5.16 Å and all at 5.54 Å", "energy_meV_per_magnetic_atom": 1.1}, {"order": "spins opposed in half of the Eu–Eu pairs at 5.16 Å and none at 5.54 Å", "energy_meV_per_magnetic_atom": 1.3}, {"order": "spins opposed in none of the Eu–Eu pairs at 5.16 Å and 1/3 at 5.54 Å", "energy_meV_per_magnetic_atom": 1.3}]}, "structure": {"cell": {"a": 9.397, "c": 24.128}, "sites": [["Eu", "12c", 0, 0, 0.1431], ["S", "18e", 0.2838, 0, 0.25], ["O", "36f", 0.0293, 0.2087, 0.201], ["O", "36f", 0.0318, 0.2196, 0.9077]], "relaxed_in": "r²SCAN", "starting_structure": "a guess, made by putting other elements into another crystal's structure, and relaxing or resizing it with learned potentials"}, "ground_state": {"method": "r²SCAN", "program": "dft", "energy_above_hull_meV_per_atom": 24}, "notes_on_the_results": {"notes": ["By their coarse meshes of k-points, the list's energies can be several meV off.", "The crystal lies 24 meV per atom above another structure of this formula, one built by analogy with a form of Sm₂S₃O₁₂, in space group C2/c.", "Its Eu has a moment of about 6 μB, which marks it as trivalent, or nearly so. The real trivalent ion has no moment in its ground state, since its orbital moment, which is left out here, cancels its spin. r²SCAN also puts its one empty majority-spin 4f level at or just above the Fermi level, which closes any real gap or makes it far too narrow.", "This is the lowest state found from 12 collinear starts. The list's distances and energies, per Eu, are from rougher runs with fewer k-points, on the structure relaxed from parallel spins. With the full k-points, and relaxed only where that promised a gain, the best other state lies 1.1 meV per Eu higher. The list leaves out further states, from +1.3 up."]}}